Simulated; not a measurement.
{"formula": "Bi2O2Se", "space_group": "C2/c", "property": "self-trapping of a carrier as a small polaron", "of": {"carrier": "hole"}, "method": {"name": "r²SCAN+rVV10 supercell at one k-point, searched from several distortions in PBEsol, with the carrier's self-interaction avoided by taking its energy from an orbital of the distorted, neutral cell and its forces from a run with a twentieth of it, and corrected for the cell's size", "program": "VASP 6.6.1, with our DFT code for the permittivities, and pydefect 0.10.1 for the correction", "known_error": "In 34 cases in oxides and halides, of which only three were free holes, it agreed with measurement on whether a carrier traps itself."}, "notes": ["The values leave out spin–orbit coupling.", "The remaining notes are on the crystal's structure and ground state.", "Without spin–orbit coupling, the gap in r²SCAN+rVV10 of a compound of Pb, Bi or Po can be far wider than the real one, as it is in PbTe and Bi₂Te₃.", "With spin–orbit coupling a gap in r²SCAN+rVV10 is usually too narrow, so it needn't be nearer the real one than the gap without."], "caution": "Some of these results are doubtful; see the notes after them.", "structure": {"cell": {"a": 9.985, "b": 6.789, "c": 6.963, "beta": 123.51}, "sites": [["Bi", "8f", 0.1355, 0.1845, 0.1679], ["O", "8f", 0.1146, 0.0965, 0.4808], ["Se", "4e", 0, 0.576, 0.25]], "relaxed_in": "r²SCAN+rVV10", "starting_structure": "a calculated one from the Alexandria database"}, "values": {"trapping_energy_eV": null}, "ground_state": {"method": "r²SCAN+rVV10", "program": "our DFT code", "energy_above_hull_meV_per_atom": 127, "magnetic_order": "none"}, "notes_on_the_results": {"notes": ["The supercell has 50 atoms, and its images lie 9.7 Å apart. In that cell, at one mean-value k-point, away from Γ, VASP relaxed five starting distortions with PBEsol. In r²SCAN+rVV10, at that k-point, the undistorted cell's highest filled orbital is 63% on Se, 24% on O and 13% on Bi, counting only what lies within spheres about the atoms. The hole's level is the energy of the highest filled orbital of the distorted, neutral cell.", "Self-trapping energy: not settled, since from one starting structure its level reached the other band edge, which a semilocal gap puts too near, and the method can't follow it there.", "No starting structure that finished left the hole localised.", "The remaining notes are on the crystal's structure and ground state.", "The crystal lies 127 meV per atom above another structure of this formula, one from the Materials Project in space group I4/mmm."]}, "run_times": {"this_property": ["Our DFT code, r²SCAN single point, 2 runs (10 atoms): 6 s (48 k-points) and 16 s (6×6×6 k-mesh) on 4 vCPUs (AMD EPYC).", "Our DFT code, r²SCAN single point with band energies, 3 runs (10 atoms, 48 k-points): from 7 s (bands at 48 k-points) to 12 s (bands at 98 k-points) on 4 vCPUs (AMD EPYC), summing to 26 s.", "Our DFT code, r²SCAN DFPT Γ-point phonons, permittivity and Born charges with their ground state (10 atoms, 80 k-points, further k-points of its own for the field's response): 72 s on 16 vCPUs (AMD EPYC)."]}}